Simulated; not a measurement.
{"formula": "K2ZnTe2", "space_group": "Ibam", "property": "band gap under pressure", "method": {"name": "r²SCAN+rVV10, from cells of slightly less and more volume with the shape and atoms relaxed, at 0 K", "program": "dft", "known_error": "In our tests of r²SCAN on nine mostly stiff crystals without moments, the gap's dE/d ln V was on average 1.0 eV from the measured one and its dE/dP 7 meV per GPa, though a soft crystal's error per GPa can be many times that."}, "notes": ["The slopes leave out spin–orbit coupling, which can change them.", "The remaining notes are on the crystal's structure and ground state.", "The gap in r²SCAN+rVV10 is typically 20 to 30% too narrow, by our tests.", "With spin–orbit coupling a gap in r²SCAN+rVV10 is usually too narrow, so it needn't be nearer the real one than the gap without."], "caution": "Some of these results are doubtful; see the notes after them.", "structure": {"cell": {"a": 7.217, "b": 13.979, "c": 6.883}, "sites": [["K", "8j", 0.1841, 0.359, 0], ["Zn", "4a", 0, 0, 0.25], ["Te", "8j", 0.1959, 0.1076, 0]], "relaxed_in": "r²SCAN+rVV10", "starting_structure": "a calculated one from the Materials Project"}, "values": {"gap_slope_with_pressure_meV_per_GPa": -39.6, "gap_slope_with_log_volume_eV": 0.83, "least_direct_gap_slope_with_log_volume_eV": 0.48, "hydrostatic_bulk_modulus_GPa": 20.9}, "ground_state": {"method": "r²SCAN+rVV10", "program": "dft", "energy_above_hull_meV_per_atom": 0, "band_gap_eV": 2.33, "band_gap_with_spin_orbit_eV": 2.1, "magnetic_order": "none"}, "notes_on_the_results": {"notes": ["With 2% less and more volume (steps of 0.02 in ln V), and the shape and atoms relaxed, the pressure changes by +0.44 and −0.40 GPa, which is a bulk modulus of 20.9 GPa. Each 1% of volume changes a by 0.37%, b by 0.32% and c by 0.31%.", "The r²SCAN+rVV10 gap changes by −17 meV when squeezed and by +16 meV when stretched, so dE/d ln V is 0.83 eV and dE/dP is −39.6 meV per GPa.", "The least direct gap changes by −10 meV when squeezed and by +9 meV when stretched, so its dE/d ln V is 0.48 eV and its dE/dP is −23.0 meV per GPa.", "A slope of under 1 eV in the volume is within the method's error, so even its sign is unsure."]}, "run_times": {"this_property": ["r²SCAN+rVV10 relaxation in a fixed cell, 6 runs (10 atoms, 135 k-points): from 9 s (1 step) to 15 s (3 steps) on 16 vCPUs (AMD EPYC), summing to 66 s.", "r²SCAN+rVV10 single point with band energies, 3 runs (10 atoms, 32 k-points): from 12 s (bands at 26 k-points) to 14 s (bands at 38 k-points) on 4 vCPUs (AMD EPYC), summing to 40 s.", "Together these used 20 vCPU-minutes."]}}